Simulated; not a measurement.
{"formula": "AgBr", "space_group": "Fm-3m", "property": "relaxed structure and ground state", "method": {"name": "OFR2", "program": "VASP 6.6.1", "in_general": "The crystal is relaxed with density functional theory in VASP, a plane-wave PAW code, using OFR2, a meta-GGA functional that takes the density's Laplacian in place of the orbitals' kinetic energy, with spin. DFT starts from a learned potential's guess (PET-MAD or PET-OMat) where that lies near the starting structure, and from the starting structure too where the guess goes far. A few collinear magnetic orders are tried wherever a moment survives, and the relaxation keeps the starting symmetry unless such an order lowers it. All this is at 0 K, for perfectly ordered crystals, without zero-point energy, spin–orbit coupling, a Hubbard U or long-range dispersion forces. VASP gives the energies, forces and stresses, and our own optimiser moves the atoms and the cell, with the stress corrected for the finite cutoff. In our tests 14 of 17 magnets with up to four atoms gave a result, for 4 to 38 core-hours each, and most larger ones hadn't after three hours on 16 CPUs. Its stress missed its energy's slope by enough to move the volumes of elemental H, Mn and Fe by 4 to 5%, and its forces on Zr were noisy by up to 0.08 eV/Å. Two elements that it doesn't take here converged in it to energies that seem too low by over 0.1 eV per atom, and a compound could do the same.", "caveats": ["In our tests this functional took one or more elements, which it isn't run on, to energies that seem too low by over 0.1 eV per atom. A compound could do the same."]}, "structure": {"cell": {"a": 5.698}, "sites": [["Ag", "4a", 0, 0, 0], ["Br", "4b", 0.5, 0.5, 0.5]], "relaxed_in": "OFR2", "starting_structure": "a measured one from the Crystallography Open Database", "before_relaxation": {"space_group": "Fm-3m", "cell": {"a": 5.772}, "sites": [["Ag", "4a", 0, 0, 0], ["Br", "4b", 0.5, 0.5, 0.5]]}}, "values": {"volume_Å3_per_atom": 23.13, "density_g_per_cm3": 6.74, "formation_energy_eV_per_atom": -0.347, "band_gap_eV": 0.82, "least_direct_gap_eV": 2.85, "magnetic_order": "none"}, "measured": ["Measured at an unlisted temperature: a = 5.772 Å (Hull and Keen, Physical Review B, 1999; COD 9011682). The relaxed volume is 3.8% smaller."], "notes_on_the_results": {"notes": ["Relaxed AgBr: space group Fm-3m, 2 atoms in the primitive cell, 23.13 Å³ per atom, 6.74 g/cm³", "Neighbours: Ag has 6 Br at 2.85 Å [AgBr₆ octahedron]. Br has 6 Ag at 2.85 Å.", "Formation energy: −0.347 eV per atom, from fcc Ag (space group Fm-3m) and solid Br₂ (space group Cmce).", "Magnetism: no moments. No lower state came from starting with parallel or opposed spins.", "Band gap (OFR2): 0.82 eV, indirect, from L to Γ. The least direct gap is 2.85 eV, at Γ."]}, "run_times": {"this_calculation": ["VASP, OFR2 single point, 5 runs: from 20 s (2 atoms, 5×5×5 k-mesh, spin-polarised, light settings) to 51 s (4 atoms, 108 k-points, spin-polarised, light settings) on 4 vCPUs, summing to 2.8 min.", "The learned potential PET-OMat, finite-difference Hessian to precondition DFT's relaxation (2 atoms): 10 s on 4 vCPUs (AMD EPYC).", "VASP, OFR2 relaxation (2 atoms, 6×6×6 k-mesh, 3 steps): 83 s on 4 vCPUs (AMD EPYC).", "VASP, OFR2 single point with band energies (2 atoms, 432 k-points, bands at 123 k-points): 99 s on 4 vCPUs (AMD EPYC).", "Together these used 24 vCPU-minutes."]}}